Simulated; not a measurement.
{"formula": "HfCoIn", "space_group": "Cmcm", "property": "magnetic ordering temperature, exchange couplings and magnons", "method": {"name": "r²SCAN linear response, with a classical Monte Carlo", "program": "The DFT code and UppASD 6.0.2"}, "notes": ["The spins are turned slightly, with all the electrons free to relax, and the energy is mapped on E = −Σ J e·e over pairs of unit vectors, so a positive J favours parallel spins.", "The Curie–Weiss temperature is much rougher than an ordering temperature, and can have the wrong sign where couplings compete.", "A coupling's neighbours are the number of such pairs that an atom of its first site has, on average.", "The values leave out spin–orbit coupling.", "The remaining notes are on the crystal's structure and ground state.", "r²SCAN puts the magnetic metals Cr, Fe and Co too low in energy beside many of their compounds, so one that has been made can seem unstable, most of all where that element is among its competing phases.", "r²SCAN can give a metal moments that are too large, or that the real one lacks, and can choose the wrong order."], "caution": "Some of these results are doubtful; see the notes after them.", "values": {"neel_temperature_K": 292, "mean_field_temperature_K": 475, "curie_weiss_temperature_K": 168, "model_keeps_the_order": true, "magnon_bandwidth_meV": 386, "fastest_magnon_speed_km_per_s": 98, "mean_spins_by_hirshfeld_partitioning_μB": {"Co": 0.88}, "chief_couplings": [{"pair": "Co–Co", "distance_Å": 2.62, "neighbours": 2, "spins": "opposed", "J_meV": -9.5}, {"pair": "Co–Co", "distance_Å": 3.22, "neighbours": 2, "spins": "parallel", "J_meV": 30.7}, {"pair": "Co–Co", "distance_Å": 4.13, "neighbours": 2, "spins": "parallel", "J_meV": -0.9}, {"pair": "Co–Co", "distance_Å": 4.15, "neighbours": 4, "spins": "opposed", "J_meV": -5.2}, {"pair": "Co–Co", "distance_Å": 6.44, "neighbours": 2, "spins": "parallel", "J_meV": 10.3}, {"pair": "Co–Co", "distance_Å": 7.14, "neighbours": 4, "spins": "opposed", "J_meV": 1.2}, {"pair": "Co–Co", "distance_Å": 9.65, "neighbours": 2, "spins": "parallel", "J_meV": 1.8}]}, "structure": {"cell": {"a": 3.218, "b": 16.511, "c": 4.127}, "sites": [["Hf", "4c", 0, 0.0787, 0.25], ["Co", "4c", 0, 0.4512, 0.25], ["In", "4c", 0, 0.2971, 0.25]], "relaxed_in": "r²SCAN", "starting_structure": "a calculated one from the Alexandria database"}, "ground_state": {"method": "r²SCAN", "program": "dft", "energy_above_hull_meV_per_atom": 69, "magnetic_order": "antiferromagnetic"}, "notes_on_the_results": {"notes": ["In this calculation it is a metal. The moment on Hf (0.11 μB) counts as induced, and not as a spin. Induced moments are by Hirshfeld's partitioning. The spins of Co are given the atoms' own moments, by Hirshfeld's partitioning, since the DFT code's figure for the moment that turns with each is much smaller, or of the other sign. The magnons depend on that choice, and are rough.", "All of one atom's couplings add up to: Co +123 meV. In such a sum each counts as positive where it favours this order. The model fades them out between 12 and 24 Å, and each sum is of the faded ones, though the chief couplings are given whole. In the model, parallel spins lie 40 meV per spin above this order, with the structure held.", "In the model this order is stable against every small turn, so no spiral, canting or other order lies lower.", "Moments this small change their size as they turn, which the model leaves out, so the temperatures may be wrong by a factor of two or more.", "The magnons are from linear spin-wave theory without anisotropy. The long waves' speed in the slowest direction couldn't be settled. The higher magnons would be broadened by the electrons' spin flips. The model holds these small moments at a fixed size, so its magnons may be far off.", "The response is on a k-mesh of 810 points, with a smearing of 0.1 eV.", "A metal's distant couplings converge slowly. In our test on 142 metals of up to 16 atoms, by the force theorem, a k-mesh 1.5 times as fine, with the couplings faded out by 36 Å, changed the mean-field temperature by a median 1%. It changed those stiffnesses and magnon speeds that we would give as values by a median 3%, and one in ten by over 14%, and it reversed the order's stability against small turns in 9 of the metals.", "The remaining notes are on the crystal's structure and ground state.", "Learned potentials relaxed some other structures of this formula and put them higher, and DFT didn't calculate them, so one may still be lower."]}, "run_times": {"this_property": ["r²SCAN single point (6 atoms, 189 k-points, spin-polarised, light settings): 19 s on 4 vCPUs (AMD EPYC).", "r²SCAN single point with exchange couplings (6 atoms, 810 k-points, spin-polarised): 13 min on 8 vCPUs (Intel Xeon).", "UppASD, classical Heisenberg Monte Carlo temperature scan with the model's ground state and spin waves (2 spins and 1,048 couplings per cell, supercells of some thousands of spins): 10 min on 2 vCPUs (AMD EPYC).", "Together these used 2.0 vCPU-hours."]}}